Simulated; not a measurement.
{"formula": "Ba2InGa4Al3", "space_group": "P-4m2", "property": "plasma frequency and Fermi velocity", "method": {"name": "r²SCAN", "program": "The DFT code and BoltzTraP2 26.3.1", "known_error": "In our tests on 28 metals, its plasma frequencies missed the measured ones by 13% in the median and were mostly too high, most of all in the magnets Fe and FeSn, at 1.7 and 2.6 times the measured."}, "notes": ["BoltzTraP2 interpolated the bands from 10773 irreducible k-points. The sums over the Fermi surface are at 300 K, without spin–orbit coupling. The plasma frequency is Drude's, unscreened. All electrons are taken to have one mean free path λ, which isn't calculated. Correlations that make electrons heavier are left out."], "caution": "Some of these results are doubtful; see the notes after them.", "structure": {"cell": {"a": 4.616, "c": 11.05}, "sites": [["Ba", "2g", 0, 0.5, 0.258], ["In", "1a", 0, 0, 0], ["Ga", "1c", 0.5, 0.5, 0.5], ["Ga", "1d", 0, 0, 0.5], ["Ga", "2g", 0, 0.5, 0.8599], ["Al", "1b", 0.5, 0.5, 0], ["Al", "2g", 0, 0.5, 0.6226]], "relaxed_in": "r²SCAN", "starting_structure": "a calculated one from the Alexandria database"}, "values": {"plasma_frequency_eV": 4.18, "rms_fermi_velocity_1e5_m_per_s": 8.21, "resistivity_times_mean_free_path_1e-16_ohm_m2": 25.0, "lowest_plasma_frequency_eV": 2.29, "highest_plasma_frequency_eV": 4.86, "resistivity_times_mean_free_path_along_best_axis_1e-16_ohm_m2": 19.0, "resistivity_times_mean_free_path_along_worst_axis_1e-16_ohm_m2": 65.8}, "ground_state": {"method": "r²SCAN", "program": "dft", "energy_above_hull_meV_per_atom": 23, "magnetic_order": "none"}, "notes_on_the_results": {"notes": ["The plasma frequency is 4.86 eV in the ab plane and 2.29 along c, with a root mean square of 4.18. On their own k-mesh, these sums have 0.23 states per eV and atom at the Fermi level.", "The resistivity times λ is 19.0 × 10⁻¹⁶ Ω m² in the ab plane and 65.8 along c, with a harmonic mean of 25.0.", "These figures aren't quite converged: between the two densest k-meshes that were used, the lowest, the middle and the highest plasma frequency differ by 0.01, 0.16 and 0.16 eV, and their root mean square by 3%."]}, "run_times": {"this_property": ["r²SCAN single point with band energies (10 atoms, 196 k-points, bands at 40 k-points): 22 s on 4 vCPUs (AMD EPYC).", "r²SCAN single point with band energies, 16 runs (10 atoms, 196 k-points): from 10 s (bands at 98 k-points) to 1.7 min (bands at 2,693 k-points) on 16 vCPUs (AMD EPYC), summing to 11 min.", "BoltzTraP2, band interpolation and Boltzmann transport, 5 runs (10 atoms): from 5 s (5 bands, 40 irreducible k-points) to 20 s (5 bands, 1,440 irreducible k-points) on 4 vCPUs (Intel Xeon), summing to 46 s.", "BoltzTraP2, band interpolation and Boltzmann transport, 2 runs (10 atoms, 6 bands): 1.7 min (3,915 irreducible k-points) and 11 min (10,773 irreducible k-points) on 32 vCPUs (AMD EPYC).", "Together these used 9.7 vCPU-hours."]}}